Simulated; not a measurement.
{"material": "amorphous Al₇₀Mg₃₀ oxide", "nominal_atomic_percent": {"Al": 29.79, "Mg": 12.77, "O": 57.45}, "how_its_cells_were_made": "The learned potential PET-MAD-S 1.6 cooled 6 melts of about 101 atoms (starting temperature 3000 to 3600 K) at 66 to 78 K/ps, with its pressure corrected to DFT's, to 45% of their starting temperature, and then to 300 K in a few ps. VASP, in r²SCAN+rVV10 without spin, then relaxed each glass's atoms and volume at 0 K. Springs kept the hot anions from pairing. So fast a quench leaves more disorder than a real glass has, and the composition may really crystallise or unmix.", "cell": "Number 4 of 6. One cell's values scatter about the glass's.", "atoms_in_the_cell": {"Al": 30, "Mg": 13, "O": 58}, "structure": {"method": "A learned potential's quench, last relaxed in r²SCAN+rVV10 by our DFT code.", "cubic_cell_side_angstrom": 10.356, "positions_angstrom": {"Al": [[9.53, 4.06, 10.22], [7.6, 5.08, 2.13], [5.33, 4.0, 10.1], [7.46, 0.94, 2.46], [2.01, 2.14, 4.1], [8.95, 8.73, 5.38], [6.99, 5.97, 4.72], [7.26, 3.82, 7.43], [4.47, 1.47, 9.24], [1.41, 9.15, 6.52], [7.29, 10.26, 9.72], [9.45, 1.93, 8.63], [1.94, 5.82, 5.7], [5.48, 9.3, 1.61], [3.84, 0.21, 5.21], [3.5, 7.84, 3.5], [7.19, 7.07, 7.14], [0.71, 3.2, 6.47], [2.2, 0.97, 8.01], [8.61, 7.29, 0.21], [6.87, 0.48, 7.0], [5.56, 8.42, 8.69], [8.39, 8.2, 2.71], [2.2, 5.3, 10.22], [0.84, 9.78, 3.21], [6.02, 2.22, 5.03], [2.4, 8.21, 9.07], [2.73, 10.15, 0.84], [1.82, 4.64, 2.88], [4.5, 4.82, 3.99]], "Mg": [[9.47, 9.18, 8.08], [5.43, 6.3, 1.36], [6.26, 8.97, 4.91], [3.83, 3.56, 6.68], [1.22, 7.53, 1.5], [9.48, 0.97, 4.97], [4.52, 2.07, 2.27], [9.44, 3.4, 3.38], [3.98, 7.38, 6.17], [9.51, 5.1, 5.4], [0.06, 1.72, 1.59], [4.58, 5.82, 8.3], [0.18, 5.75, 8.44]], "O": [[1.91, 7.58, 6.07], [3.57, 1.38, 3.96], [5.94, 5.55, 3.3], [1.21, 9.31, 8.31], [2.55, 8.49, 0.41], [1.7, 6.65, 9.17], [7.65, 5.29, 6.42], [4.22, 8.89, 4.75], [2.99, 0.47, 9.57], [3.38, 5.46, 6.8], [6.53, 8.97, 7.32], [1.86, 5.72, 1.53], [4.68, 7.84, 2.21], [6.39, 4.64, 0.91], [5.13, 3.73, 5.22], [9.1, 5.86, 9.73], [0.65, 1.88, 7.7], [1.24, 0.22, 1.67], [1.05, 3.02, 2.83], [9.79, 2.21, 10.27], [7.13, 2.33, 6.45], [4.24, 0.16, 1.67], [2.2, 3.1, 5.58], [8.25, 4.95, 3.86], [5.73, 4.05, 8.35], [9.74, 2.99, 5.35], [9.02, 1.49, 3.02], [2.66, 0.04, 6.51], [8.4, 0.56, 8.26], [0.61, 4.98, 6.75], [8.37, 8.76, 9.64], [4.01, 5.25, 10.11], [0.9, 4.28, 9.69], [6.94, 9.49, 2.72], [8.87, 7.62, 6.85], [4.66, 2.5, 0.27], [7.48, 6.89, 1.61], [0.94, 5.36, 4.26], [3.51, 2.19, 7.94], [8.7, 3.54, 8.44], [3.93, 8.0, 8.18], [6.27, 6.78, 8.62], [7.29, 0.87, 0.77], [5.93, 0.7, 8.64], [6.29, 1.96, 3.31], [5.92, 6.98, 5.79], [7.89, 7.55, 4.35], [5.41, 0.69, 5.77], [9.61, 9.15, 3.71], [7.81, 10.16, 5.48], [10.18, 9.71, 6.21], [3.48, 3.91, 2.92], [1.03, 0.72, 4.35], [5.87, 9.03, 10.29], [3.46, 6.25, 4.34], [1.92, 8.41, 3.14], [9.7, 7.9, 1.49], [9.03, 4.19, 1.56]]}}, "density": {"method": "The volume that VASP's r²SCAN+rVV10 gave after the learned potential's quench.", "known_error": "It was 4% from the measured density (root mean square) in 45 oxide glasses and dense films.", "g_per_cm3": 3.07}, "thermal_conductivity": {"method": "Calculated by the harmonic theory of Allen and Feldman, in r²SCAN+rVV10 without spin, by our plane-wave PAW DFT code. That relaxed the cell's atoms again at its volume, to 0.003 eV/Å, and found its force constants by perturbation theory, at 500 eV and Γ. They were interpolated to 4×4×4 wavevectors, with the long-ranged forces of the Born charges. A mode's diffusivity sums its couplings to the others by the heat flux, and we gave that sum's delta function a Gaussian's standard deviation of 1.4 meV, which is four spacings of the lower half of the modes. The modes have Bose–Einstein statistics, and the structure is frozen at every temperature. Anharmonicity, the long free paths of sound waves, any electrons' heat and a film's interfaces are left out.", "known_error": "It usually reads low, and it failed its check on films. For about 55 bulk oxide glasses at room temperature, it gave a median 0.8 of the measured value, and 0.65 to 1.1 for eight in ten. About a quarter of those were measured as diffusivities, which we multiplied by our own heat capacities. For 19 oxide and nitride films the median was 0.8 too, but that range was 0.5 to 1.6, and it predicted the changes between one laboratory's films no better than assuming none. In–Zn and In–Ga–Zn oxides read 0.45 to 0.75, and no oxide of Hf or Zr could be checked. Other temperatures are nearly unchecked, and the cold values can be much lower still, as Si₃N₄'s was at 100 K.", "at_300_k_w_per_m_k": 1.53, "along_x_y_and_z_at_300_k_w_per_m_k": [1.48, 1.48, 1.62], "by_temperature_w_per_m_k": {"100 K": 0.599, "150 K": 0.947, "200 K": 1.21, "250 K": 1.39, "300 K": 1.53, "400 K": 1.7, "500 K": 1.8, "600 K": 1.86}}, "dielectric_response": {"method": "Perturbation theory in r²SCAN+rVV10 by our DFT code, on a shifted 2×2×2 mesh, with the ions' part from the harmonic modes at Γ. One soft mode can dominate that part in a cell.", "known_error": "These weren't themselves checked against measurements. In 356 oxide cells both constants were a median 2% above those of a method in VASP, whose static constant erred by about 25% against measured oxides. That one was 1.6 to 1.8 times too high for five of nine films with much La or Zr, and only 0.4 to 0.6 of the four highest measured constants, those of Nb₂O₅, SrTa₂O₆, LaLuO₃ and a bismuth borate.", "electronic_dielectric_constant": 2.79, "static_dielectric_constant": 8.87, "mean_born_charges_e": {"Al": 2.67, "Mg": 2.02, "O": -1.83}}, "run_times": ["r²SCAN+rVV10 relaxation, perturbation theory with a field and Allen–Feldman sums in our DFT code (101 atoms): 361 s on 16 vCPUs (AMD EPYC)."]}